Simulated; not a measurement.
{"formula": "CaMg7Ni5", "space_group": "Imm2", "property": "electric field gradients and quadrupole couplings", "method": {"name": "r²SCAN", "program": "our DFT code", "known_error": "In our tests on 74 crystals, 83 quadrupole couplings of various elements lay typically 10% from the measured ones, and within 25% four times in five, though small ones can be far off."}, "notes": ["The gradients are for atoms at rest. Vzz is the tensor's principal value of largest size. A coupling is the size of eQVzz/h, for the isotope's tabulated quadrupole moment Q (Stone, IAEA, INDC(NDS)-0833, 2021). A site's number counts its element's sites in the structure's order."], "caution": "Some of these results are doubtful; see the notes after them.", "structure": {"cell": {"a": 5.268, "b": 9.012, "c": 9.054}, "sites": [["Ca", "2a", 0, 0, 0], ["Mg", "2a", 0, 0, 0.3197], ["Mg", "2a", 0, 0, 0.6499], ["Mg", "2b", 0, 0.5, 0.245], ["Mg", "4d", 0, 0.2945, 0.4851], ["Mg", "4d", 0, 0.3405, 0.9581], ["Ni", "2b", 0, 0.5, 0.7056], ["Ni", "8e", 0.2421, 0.243, 0.2227]], "relaxed_in": "r²SCAN", "starting_structure": "a calculated one from the Alexandria database"}, "values": {"sites": {"Ca": {"Vzz_1e21_V_per_m2": 0.39, "asymmetry": 0.88, "isotope": "43Ca", "quadrupole_coupling_size_MHz": 0.389, "highest_NQR_line_MHz": 0.076}, "Mg1": {"Vzz_1e21_V_per_m2": 1.96, "asymmetry": 0.57, "Vzz_axis": "along c (along its bonds to Ca and Mg)", "isotope": "25Mg", "quadrupole_coupling_size_MHz": 9.44, "highest_NQR_line_MHz": 2.68}, "Mg2": {"Vzz_1e21_V_per_m2": 1.52, "asymmetry": 0.81, "Vzz_axis": "along c (towards a neighbouring Mg)", "isotope": "25Mg", "quadrupole_coupling_size_MHz": 7.32, "highest_NQR_line_MHz": 2.0}, "Mg3": {"Vzz_1e21_V_per_m2": -2.4, "asymmetry": 0.64, "Vzz_axis": "along b", "isotope": "25Mg", "quadrupole_coupling_size_MHz": 11.6, "highest_NQR_line_MHz": 3.24}, "Mg4": {"Vzz_1e21_V_per_m2": -2.26, "asymmetry": 0.33, "Vzz_axis": "at 35° to its shortest bond (to Ni)", "isotope": "25Mg", "quadrupole_coupling_size_MHz": 10.9, "highest_NQR_line_MHz": 3.19}, "Mg5": {"Vzz_1e21_V_per_m2": -1.87, "asymmetry": 0.56, "Vzz_axis": "at 39° to its shortest bond (to Ni)", "isotope": "25Mg", "quadrupole_coupling_size_MHz": 9.01, "highest_NQR_line_MHz": 2.56}, "Ni1": {"Vzz_1e21_V_per_m2": -1.78, "asymmetry": 0.67, "isotope": "61Ni", "quadrupole_coupling_size_MHz": 6.96, "highest_NQR_line_MHz": 3.73}, "Ni2": {"Vzz_1e21_V_per_m2": -3.69, "asymmetry": 0.15, "isotope": "61Ni", "quadrupole_coupling_size_MHz": 14.4, "highest_NQR_line_MHz": 7.24}}}, "ground_state": {"method": "r²SCAN", "program": "our DFT code", "energy_above_hull_meV_per_atom": 72, "magnetic_order": "none"}, "notes_on_the_results": {"notes": ["The gradient at Ni1 and Ni2 is less sure than the known error says. In our repeats of gradients over 0.3 × 10²¹ V/m² that passed our other checks, our DFT code's and VASP's sizes differed by over a quarter at 17 of 48 sites of Ni and 12 of 44 of Ir, against 4% of all others.", "At Ca, Ni1 and Ni2, a coarser mesh of k-points may change the gradient by up to a quarter, or by 0.04 × 10²¹ V/m² where it is small.", "Where the asymmetry is near 1, Vzz's sign and axis say little."]}, "run_times": {"this_property": ["Our DFT code, r²SCAN single point with electric field gradients, 2 runs (13 atoms): 23 s (500 k-points) and 33 s (864 k-points) on 16 vCPUs."]}}